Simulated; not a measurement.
{"material": "amorphous Si₆₆Sr₂₁Ge₁₃ oxide", "family": "silicate glasses and oxynitrides", "design": {"base": "Si", "second": "Sr", "second_percent": 21, "third": "Ge", "third_percent": 13, "fourth": null, "fourth_percent": 0, "nitrogen": 0}, "nominal_atomic_percent": {"Ge": 4.66, "O": 64.16, "Si": 23.66, "Sr": 7.53}, "method": "One cell of this glass, which learned potentials quenched from the melt and DFT then relaxed. One cell's values scatter about the glass's. Springs kept the hot anions from pairing. So fast a quench leaves more disorder than a real glass has, and the composition may really crystallise or unmix. VASP then calculated the cells in r²SCAN+rVV10 at one k-point, without spin. A cell counts as relaxed if no force is over 0.15 eV/Å. A learned potential proposes how the ions follow a strain or a field, and directions in which it slides are pinned. That can leave one cell's modulus a fifth too high. The moduli are Voigt's averages, an upper bound. Neighbours are counted within 1.32 times the cation's usual distance to its three nearest anions, and their means are over the cations. The mean bond length averages each kind of bond's median. The formation energy is from the elements' crystals and molecules, whose runs had their own cutoff and k-meshes, with no correction. The electrons' responses are plain r²SCAN's. The spectrum is of independent electrons on a finer mesh, with the empty bands raised by HSE06's shift. Tauc's line is fitted where α is 30,000 to 200,000 per cm, and no gap is given where it ends well below the cells' lowest transitions. The index is at 633 nm, from ε∞ in a finite field, with that spectrum's dispersion.", "check_against_measurements": {"summary": "Against measurements on dense films and bulk glasses of oxides and oxynitrides, this method's mean error, and its root-mean-square error in a change, were: density 1% low and 5% (45 cases); Young's modulus 18% low and 21% (29 cases); index 1% high and 3% (34 cases); dielectric constant κ 3% low and 37% (76 cases); Tauc gap 13% low and 23% (31 cases, and 1 with no value). Over amorphous materials of all sorts, they were 1% high and 2% for 50 bond lengths, and 1% high and 13% for 53 coordination numbers. No formation energy or thermal conductivity was compared.", "properties": {"density": {"bar": "met", "least_change_taken_as_resolved": "12%"}, "Young's modulus": {"bar": "missed, with an error in a change of 21% (23% among films), against a bar of 11% and 64% for predicting no change", "least_change_taken_as_resolved": "26%"}, "refractive index": {"bar": "missed, with an error in a change of 4.1% among films, against a bar of 3.5% and 19% for predicting no change", "least_change_taken_as_resolved": "7%"}, "dielectric constant κ": {"bar": "missed, with an error in a change of 37% (45% among films), against a bar of 15% and 90% for predicting no change", "least_change_taken_as_resolved": "57%"}, "Tauc gap": {"bar": "missed, with an error in a change of 23%, against a bar of 9% and 39% for predicting no change", "least_change_taken_as_resolved": "26%"}, "mean bond length": {"bar": "missed, with an error in a change of 2.7% among films, against a bar of 2% and 22% for predicting no change", "least_change_taken_as_resolved": "4%"}, "mean coordination number": {"bar": "missed, with an error in a change of 13% (15% among films), against a bar of 10% and 69% for predicting no change", "least_change_taken_as_resolved": "17%"}}}, "atoms_in_the_cell": {"Ge": 4, "O": 64, "Si": 24, "Sr": 8}, "density_g_per_cm3": 3.033, "youngs_modulus_gpa": 59.755, "mean_coordination": 4.556, "mean_bond_length_angstrom": 1.945, "formation_energy_ev_per_atom": -2.92, "static_dielectric_constant": 6.3, "refractive_index": 1.565, "tauc_gap_ev": 5.935, "bulk_modulus_gpa": 31.078, "shear_modulus_gpa": 25.33, "electronic_dielectric_constant": 2.415, "hse06_gap_between_levels_at_gamma_ev": 5.183, "failures": [], "structure_from_the_learned_potential": {"cubic_cell_side_angstrom": 11.488, "positions_angstrom": {"Ge": [[7.256, 4.695, 6.978], [9.196, 6.614, 9.602], [1.099, 7.78, 1.69], [4.358, 9.091, 8.441]], "O": [[4.969, 10.902, 5.707], [2.91, 8.685, 7.64], [3.364, 1.179, 6.764], [4.395, 3.38, 5.582], [1.286, 6.063, 1.646], [11.277, 4.48, 6.617], [10.699, 4.914, 0.387], [0.485, 9.234, 9.203], [4.433, 10.904, 8.329], [5.749, 4.672, 3.683], [7.305, 1.297, 1.739], [8.956, 4.616, 7.323], [10.897, 0.783, 9.034], [3.376, 4.146, 2.821], [8.018, 8.726, 6.246], [10.566, 6.331, 8.467], [4.398, 9.145, 3.816], [8.574, 5.186, 10.324], [6.368, 7.737, 11.332], [1.622, 10.907, 10.886], [7.043, 3.623, 5.635], [2.046, 2.119, 3.76], [1.023, 3.603, 1.835], [4.183, 6.668, 3.33], [1.909, 8.545, 2.926], [9.864, 1.452, 2.236], [10.635, 2.029, 4.777], [10.331, 10.985, 4.0], [11.473, 9.027, 5.272], [6.631, 3.863, 8.358], [11.251, 11.236, 6.564], [5.043, 5.314, 1.159], [10.779, 7.96, 1.88], [4.109, 8.157, 1.106], [4.117, 3.221, 8.208], [3.737, 0.159, 3.407], [4.384, 9.09, 10.195], [1.96, 3.328, 6.681], [10.735, 9.879, 0.076], [1.328, 8.271, 11.463], [8.248, 1.021, 4.224], [1.886, 6.038, 6.627], [0.293, 1.586, 11.418], [1.481, 11.136, 4.527], [6.364, 10.245, 0.716], [3.005, 1.554, 0.035], [5.609, 2.151, 10.081], [8.164, 7.601, 8.603], [1.536, 0.297, 1.909], [9.876, 7.621, 10.808], [5.872, 2.037, 3.881], [6.75, 6.323, 6.713], [4.058, 6.537, 10.258], [9.966, 6.765, 5.91], [8.64, 3.303, 0.714], [1.34, 4.575, 4.413], [10.112, 3.069, 10.012], [5.875, 1.411, 7.447], [9.211, 0.959, 11.233], [6.332, 8.138, 2.448], [1.636, 4.755, 10.848], [6.266, 11.007, 3.446], [5.832, 8.522, 7.75], [8.489, 8.775, 1.279]], "Si": [[5.627, 2.614, 8.59], [6.861, 8.8, 1.012], [4.747, 0.316, 7.014], [0.814, 4.806, 0.718], [10.191, 5.638, 6.966], [4.599, 5.205, 2.647], [7.195, 7.821, 7.254], [3.466, 2.822, 6.769], [10.527, 1.503, 10.394], [1.646, 0.811, 0.361], [4.828, 10.685, 4.086], [1.307, 4.692, 6.031], [2.164, 0.56, 3.371], [9.841, 1.087, 3.82], [9.521, 4.116, 11.123], [0.033, 10.631, 5.091], [8.744, 1.724, 1.102], [9.936, 8.57, 0.626], [1.899, 3.63, 3.2], [4.706, 8.032, 2.623], [0.648, 9.586, 10.756], [5.749, 3.429, 4.671], [4.729, 7.696, 11.11], [6.941, 0.978, 3.292]], "Sr": [[1.525, 11.242, 8.23], [10.273, 2.14, 7.05], [10.251, 8.98, 7.435], [4.915, 0.064, 11.058], [2.328, 7.969, 5.172], [9.294, 8.343, 4.114], [1.839, 6.734, 9.208], [3.945, 3.989, 11.041]]}}, "structure_relaxed_by_dft": {"cubic_cell_side_angstrom": 11.376, "positions_angstrom": {"Ge": [[7.107, 4.69, 7.064], [9.127, 6.601, 9.517], [1.17, 7.768, 1.645], [4.278, 8.962, 8.341]], "O": [[4.901, 10.72, 5.675], [2.965, 8.333, 7.474], [3.324, 1.175, 6.585], [4.386, 3.468, 5.627], [1.343, 6.042, 1.667], [11.009, 4.281, 6.472], [10.55, 4.979, 0.528], [0.576, 9.305, 9.024], [4.161, 10.784, 8.243], [5.808, 4.528, 3.648], [7.176, 1.318, 1.798], [8.791, 4.617, 7.462], [10.602, 0.997, 8.778], [3.405, 4.068, 2.727], [7.937, 8.625, 6.084], [10.515, 6.238, 8.412], [4.449, 8.968, 3.803], [8.407, 5.297, 10.374], [6.369, 7.692, 11.162], [1.726, 10.901, 10.761], [7.039, 3.584, 5.71], [2.162, 2.068, 3.75], [1.003, 3.56, 1.841], [4.226, 6.521, 3.334], [1.989, 8.554, 2.868], [9.761, 1.379, 2.068], [10.746, 1.943, 4.554], [10.299, 10.794, 3.788], [0.004, 8.835, 5.145], [6.457, 3.805, 8.401], [11.008, 11.064, 6.398], [5.156, 5.253, 1.147], [10.737, 7.952, 1.813], [4.115, 7.982, 1.1], [4.001, 3.067, 8.223], [3.756, 0.054, 3.286], [4.289, 8.951, 10.1], [1.897, 3.268, 6.658], [10.736, 9.913, 0.041], [1.396, 8.246, 11.29], [8.308, 1.054, 4.208], [1.64, 5.943, 6.614], [0.2, 1.558, 11.213], [1.519, 10.982, 4.513], [6.213, 10.166, 0.779], [2.912, 1.7, 0.143], [5.536, 1.994, 10.082], [8.134, 7.57, 8.469], [1.447, 0.324, 1.908], [9.885, 7.688, 10.61], [5.845, 1.915, 4.066], [6.546, 6.299, 6.742], [4.081, 6.388, 10.126], [9.807, 6.621, 5.865], [8.468, 3.347, 0.798], [1.373, 4.513, 4.37], [9.969, 3.224, 9.998], [5.804, 1.323, 7.426], [8.965, 1.054, 11.004], [6.373, 7.99, 2.404], [1.576, 4.718, 10.754], [6.324, 10.834, 3.514], [5.87, 8.657, 7.73], [8.456, 8.81, 1.192]], "Si": [[5.53, 2.491, 8.604], [6.826, 8.745, 0.979], [4.644, 0.268, 6.951], [0.793, 4.797, 0.758], [10.061, 5.523, 6.948], [4.667, 5.087, 2.617], [7.116, 7.806, 7.166], [3.412, 2.804, 6.727], [10.302, 1.626, 10.205], [1.571, 0.895, 0.374], [4.841, 10.511, 4.054], [1.172, 4.57, 5.979], [2.188, 0.507, 3.339], [9.876, 1.02, 3.636], [9.359, 4.207, 11.137], [0.04, 10.437, 4.957], [8.56, 1.74, 1.049], [9.914, 8.606, 0.569], [1.936, 3.557, 3.166], [4.744, 7.879, 2.604], [0.748, 9.583, 10.589], [5.752, 3.372, 4.734], [4.726, 7.563, 10.978], [6.935, 0.942, 3.359]], "Sr": [[1.351, 0.066, 8.057], [9.758, 2.004, 6.666], [10.191, 8.834, 7.314], [4.632, 11.359, 11.026], [2.33, 7.749, 5.094], [9.176, 8.114, 4.007], [1.818, 6.629, 9.096], [3.929, 3.953, 10.971]]}}, "run_times": ["melt and quench on the learned potential PET-MAD-S 1.6 (with VASP's single points, to correct its pressure), 6 runs (98 to 103 atoms): 8,218 to 15,006 s each on 4 vCPUs (AMD EPYC).", "r²SCAN+rVV10 relaxation in VASP, 6 runs (98 to 103 atoms): 919 to 4,804 s each on 16 vCPUs (AMD EPYC, Intel Xeon).", "r²SCAN response to a field in VASP, 4 runs (98 to 100 atoms): 1,554 to 2,592 s each on 16 vCPUs (AMD EPYC).", "r²SCAN+rVV10 force constants in VASP, 4 runs (98 to 100 atoms): 955 to 1,401 s each on 16 vCPUs (AMD EPYC, Intel Xeon).", "r²SCAN+rVV10 elastic constants in VASP, 5 runs (98 to 103 atoms): 1,344 to 2,752 s each on 16 vCPUs (AMD EPYC, Intel Xeon).", "HSE06 levels in VASP, 4 runs (98 to 100 atoms): 203 to 286 s each on 16 vCPUs (AMD EPYC, Intel Xeon).", "r²SCAN optical spectrum in VASP, 4 runs (98 to 100 atoms): 534 to 1,045 s each on 16 vCPUs (AMD EPYC, Intel Xeon).", "r²SCAN+rVV10 elastic constants in VASP, with no result: 1,736 s on 16 vCPUs (AMD EPYC)."]}